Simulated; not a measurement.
{"formula": "CsVCl3", "space_group": "P6_3/mmc", "property": "lattice thermal conductivity", "of": {"temperature_K": 600}, "method": {"name": "the phonons' Boltzmann equation with three-phonon, four-phonon and isotope scattering but none by spins, and wave-like tunnelling between branches, on forces from r²SCAN+U+rVV10", "program": "The DFT code, phono3py 4.13 and FourPhonon 1.3, with our own scripts for the force constants", "known_error": "In our tests near 300 K, some in PBEsol, crystals that were too anharmonic for this method or had imaginary modes came out at 0.3 to 4 times the measured value."}, "notes": ["Wavevectors q are in the reciprocal axes of the conventional cell.", "The remaining notes are on the crystal's structure and ground state.", "In our tests on five chlorides and bromides, the gap in r²SCAN with a U was up to 1.5 eV too narrow.", "r²SCAN+U+rVV10 can choose the wrong magnetic order, or give one to a crystal that really has none."], "caution": "Some of these results are doubtful; see the notes after them.", "structure": {"cell": {"a": 7.182, "c": 6.005}, "sites": [["Cs", "2c", "1/3", "2/3", 0.25], ["V", "2a", 0, 0, 0], ["Cl", "6h", 0.8404, 0.6808, 0.25]], "relaxed_in": "r²SCAN+U+rVV10 (U = 1 eV on V)", "starting_structure": "a measured one from the Crystallography Open Database"}, "values": {"conductivity_W_per_m_K": null}, "ground_state": {"method": "r²SCAN+U+rVV10", "program": "dft", "energy_above_hull_meV_per_atom": 0, "magnetic_order": "antiferromagnetic"}, "notes_on_the_results": {"notes": ["The conductivity isn't settled, since in displacements as large as thermal motion's at 600 K the cubic forces are 33.9% of the harmonic ones, and we trust force constants of the lattice at rest only up to 30%. Its phonons' widths are on average 6.7% of their frequencies. The fitted force constants give no imaginary phonon.", "The solution itself came to 0.87 W/(m K), as a mean over directions. That and the figures below may be far off, and count as no values. In our tests, crystals that were too anharmonic mostly came out at 0.4 to 0.9 times their measured conductivities, but CuI at 4 times. The force constants were fitted to the forces in 34 randomly displaced supercells, with Born charges found by perturbation theory with PBEsol+U, on the crystal as relaxed in that, with a U of 2.4 eV on V.", "By direction, the solution came to 0.42 W/(m K) in the plane of a and b, and 1.77 along c.", "The forces are those of the antiferromagnetic state that was calculated, at 0 K. Its spins then have less symmetry than the crystal, so the fit averages the force constants over their domains, and misses the harmonic forces by 0.6%. Heat that the spins carry is left out, and so is their scattering of phonons. That scattering would lower the lattice's part, above all where the spins are disordered. In our test at 300 K, MnF₂, MnO and MnTe, and NiO and Fe₂O₃ with a U, came out at 0.7 to 1.4 times their measured conductivities, but Cr₂O₃ at 3.4 times.", "The heat capacity is 1.52 MJ/(m³ K). In displacements as large as classical thermal motion's, the cubic forces are 34% of the harmonic ones. The strongest bonds set that figure, which says little of a loosely held atom. Over all the modes, most of which carry little heat, the phonons' widths are on average 6.7% of their frequencies, and would be 4.1% without four-phonon scattering. Four-phonon collisions make 31% of the scattering of those that carry the heat.", "Half of the heat is carried by phonons below 83 cm⁻¹, and nine tenths below 238, in a spectrum that reaches 322. Half is carried by free paths of over 3.1 nm, in modes that hold 5.0% of the heat capacity. Half is carried by phonons that are faster than 2.0 km/s, and half by those that live longer than 1.2 ps. These medians follow whichever modes still carry the heat, so more scattering can raise them. Those figures are of the mean over directions. In the worst one, half of the heat is carried by modes that hold 0.46% of the heat capacity, and the carriers' velocities have a median component that way of 1.4 km/s, and their lifetimes a median of 3.2 ps. In the best, those are 5.0%, 2.0 km/s and 0.92 ps.", "By frequency, in steps of 50 cm⁻¹ from zero, the shares of the heat are 37, 21, 21, 7, 5 and 8%, with 1% above 300. By branch, counted from the lowest at each wavevector, the first 6 carry 10, 13, 13, 2, 2 and 3%, and the other 24 together 58%.", "These are the 8 modes with the largest shares of the heat on this mesh of 891 wavevectors, each with its number of equivalent wavevectors, its frequency, speed and lifetime, and their joint share: branch 3 at q = (1/9, 0, 0), ×6, 19 cm⁻¹, 3.2 km/s, 13 ps, 3.4%; branch 3 at q = (1/9, 0, 1/11), ×12, 24 cm⁻¹, 3.0 km/s, 6.6 ps, 2.5%; branch 2 at q = (1/9, 0, 1/11), ×12, 17 cm⁻¹, 2.1 km/s, 12 ps, 2.3%; branch 2 at q = (1/9, 0, 0), ×6, 11 cm⁻¹, 1.8 km/s, 22 ps, 1.9%; branch 2 at q = (1/9, 1/9, 1/11), ×12, 22 cm⁻¹, 2.3 km/s, 7.0 ps, 1.3%; branch 2 at q = (2/9, 0, 1/11), ×12, 24 cm⁻¹, 2.3 km/s, 6.1 ps, 1.1%; branch 1 at q = (1/9, 0, 1/11), ×12, 13 cm⁻¹, 1.7 km/s, 8.5 ps, 1.1%; branch 1 at q = (2/9, 1/9, 1/11), ×24, 27 cm⁻¹, 2.1 km/s, 3.5 ps, 1.0%. The modes nearest Γ also stand for the longer waves that the mesh misses, so their shares, and those of the lowest frequencies, depend on the mesh. The four-phonon rates are sampled at random, so the lifetime and share of a mode that is scattered mostly that way can be far off.", "It would be 49% higher without four-phonon scattering, 1% higher with one isotope of each element, and 1% lower by relaxation times, which treat every collision as resisting the flow. Tunnelling between modes gives 14% of it, or 0.12 W/(m K), which is left out of the shares of the heat above. Our own correction for the longest sound waves, which phono3py's mesh samples poorly, gives 5% of the conductivity. In grains of 100 nm, whose walls scatter every phonon, it is 0.82 W/(m K), or 94% as much. That includes 0.12 W/(m K) of tunnelling, which was calculated again with the walls' scattering added to the modes' widths. Of the heat in those grains, tunnelling aside, half is carried below 94 cm⁻¹ and nine tenths below 245, and the lowest three branches carry 32%. With tunnelling, the conductivity within such a grain is 0.38 W/(m K) along a, 0.38 along b and 1.70 along c. Tunnelling isn't calculated again for the mean values without four-phonon scattering and with one isotope of each element, but is held at 0.12 W/(m K).", "By the fitted force constants, the lowest optical mode at Γ is 46 cm⁻¹, moving the atoms mostly along c, with 100% of its kinetic energy on Cs; and the lowest mode of the waves that double the cell, at M, is 30 cm⁻¹, moving the atoms mostly along c, with 54% of its kinetic energy on Cl, 26% on V and 20% on Cs. Under 40 cm⁻¹ the fit can be off by tens of cm⁻¹, and can hide a weak instability. A mode can be low because its atoms are heavy, so these shares needn't show which atom is held most loosely.", "At 600 K its phonons are strongly damped. Heat then also shifts their frequencies, which is left out, and can change the value by a third or more.", "A separate calculation of its harmonic spectrum, by frozen waves, found no imaginary mode at its own wavevectors.", "The remaining notes are on the crystal's structure and ground state.", "An estimate puts this formula's other structure higher. It rests on a stored DFT result in the DFT code's r²SCAN+U, shifted by a fit to the scale of the DFT code's r²SCAN+U+rVV10. Only the shift depends on a structure that a learned potential relaxed."]}, "run_times": {"this_property": ["Drawing of randomly displaced supercells: 1 s on 4 vCPUs (AMD EPYC).", "r²SCAN+U+rVV10 single point, 38 runs (spin-polarised): from 15 s (60 atoms, 2 k-points) to 93 s (100 atoms, 6 k-points) on 16 vCPUs (AMD EPYC), summing to 21 min.", "PBEsol+U single point (20 atoms, 16 k-points, spin-polarised): 18 s on 4 vCPUs (AMD EPYC).", "PBEsol+U single point (20 atoms, 72 k-points, spin-polarised): 11 s on 16 vCPUs (AMD EPYC).", "PBEsol+U relaxation (20 atoms, 16 k-points, spin-polarised, 5 steps): 13 s on 16 vCPUs (AMD EPYC).", "PBEsol+U single point with band energies, 2 runs (20 atoms, 72 k-points, spin-polarised): 13 s (bands at 25 k-points) and 30 s (bands at 58 k-points) on 16 vCPUs (AMD EPYC).", "PBEsol+U DFPT permittivity and Born charges with their ground state (20 atoms, 16 k-points, 72-point k-mesh for the field's response in a reduced basis, spin-polarised): 4.0 min on 16 vCPUs (AMD EPYC).", "phono3py and FourPhonon, phonon Boltzmann transport with three-phonon scattering and randomly sampled four-phonon processes, after a fit of force constants to given forces (10 atoms, 891 three-phonon q-points): 2.3 min on 16 vCPUs (AMD EPYC).", "Together these used 7.7 vCPU-hours."]}}